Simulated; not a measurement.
{"formula": "Rb6Au5Cl", "space_group": "C2/m", "property": "relaxed structure and formation energy", "method": {"name": "r²SCAN", "program": "our DFT code", "known_error": "On alloys and other crystals with few anions or none in our tests, it missed measured formation enthalpies by 0.05 eV per atom and volumes by 1.5% on average. Its competing phases and elements may have used any of our builds. Put on one zero, their energies agreed within 0.13 meV per atom in nine of ten, but about one magnetic run in fifty ended in another state."}, "notes": ["A learned potential took the relaxation's first steps, and DFT finished it. No distortion of lower symmetry was looked for, except any that an order of spins or orbitals brings, so the crystal may be unstable against one.", "The values with spin–orbit coupling rest on a further run, with no atom moved. All the others leave it out. In our tests on six compounds, our DFT code and VASP differed by 0.01 eV per atom on average in the coupling's effect on the formation energy.", "The hull is built from a list of measured and predicted phases of these elements, in the same method. Most of those were relaxed by a learned potential and then loosely by DFT, which in a few left the potential's cell as it was.", "In our tests the cohesive energies of 22 transition metals missed by 0.4 eV per atom on average, and a compound carries its elements' errors in proportion.", "A label such as Rb1 counts that element's sites, in the structure's order.", "The formation energy is relative to bcc Rb, fcc Au and Cl₂ molecules.", "Our list of phases has no other structure of this formula, so none was compared.", "In an intermetallic compound, boride, carbide or silicide of a transition metal, the gap in r²SCAN can be too wide as well as too narrow."], "structure": {"cell": {"a": 8.461, "b": 14.631, "c": 8.441, "beta": 109.47}, "sites": [["Rb", "4i", 0.2601, 0, 0.7456], ["Rb", "8j", 0.2421, 0.3389, 0.7435], ["Au", "2a", 0, 0, 0], ["Au", "4g", 0, 0.329, 0], ["Au", "4h", 0, 0.1661, 0.5], ["Cl", "2d", 0, 0.5, 0.5]], "relaxed_in": "r²SCAN", "before_relaxation": {"source": "a calculated one from the Alexandria database", "space_group": "C2/m", "cell": {"a": 8.625, "b": 14.957, "c": 8.589, "beta": 109.52}, "sites": [["Rb", "4i", 0.2605, 0, 0.7435], ["Rb", "8j", 0.2418, 0.3395, 0.7435], ["Au", "2a", 0, 0, 0], ["Au", "4g", 0, 0.3302, 0], ["Au", "4h", 0, 0.1666, 0.5], ["Cl", "2d", 0, 0.5, 0.5]]}}, "values": {"formation_energy_eV_per_atom": -0.574, "energy_above_hull_meV_per_atom": 69, "cohesive_energy_eV_per_atom": 2.48, "band_gap_eV": 2.8, "gap_is_direct": true, "least_direct_gap_eV": 2.8, "density_g_per_cm3": 5.17, "volume_Å3_per_atom": 41.05, "magnetic_order": "none", "formation_energy_with_spin_orbit_eV_per_atom": -0.518, "band_gap_with_spin_orbit_eV": 2.72, "least_direct_gap_with_spin_orbit_eV": 2.72, "dimensions_of_bonding": 3, "is_polar": false, "nearest_neighbours_Å": {"Rb–Cl": 3.34, "Rb–Au": 3.44}, "neighbours": {"Rb1": "1 Cl at 3.35 Å and 5 Au (2 at 3.46, 2 at 3.48 and 1 at 3.55 Å)", "Rb2": "1 Cl at 3.34 Å and 5 Au at 3.44 to 3.51 Å", "Au1": "6 Rb (4 at 3.44 and 2 at 3.55 Å) [octahedron, angles 86 to 94°]", "Au2": "6 Rb (2 at 3.44, 2 at 3.48 and 2 at 3.51 Å) [octahedron, angles 86 to 92°]", "Au3": "6 Rb (4 at 3.46 and 2 at 3.47 Å) [octahedron]", "Cl": "6 Rb (4 at 3.34 and 2 at 3.35 Å) [ClRb₆ octahedron]"}, "lowest_mixture_of_other_formulas": [{"formula": "RbAu", "space_group": "Cmcm", "share_of_atoms": 0.833, "formation_energy_eV_per_atom": -0.326, "structure_is_from": "Alexandria"}, {"formula": "RbCl", "space_group": "Fm-3m", "share_of_atoms": 0.167, "formation_energy_eV_per_atom": -2.225, "structure_is_from": "the Materials Project"}], "energy_above_that_mixture_meV_per_atom": 69}, "notes_on_the_results": {"notes": ["The RbAu in the mixture lies 24 meV per atom below a measured form, which is in space group Pm-3m (COD 1517938).", "The relaxed crystal is itself among the listed phases, one from Alexandria.", "No moments survive from a start with parallel spins.", "The band gap is direct, at Γ."]}, "run_times": {"relaxation_and_ground_state": ["The learned potential PET-MAD, first guess at the structure, which DFT may not use (12 atoms): 19 s on 4 vCPUs (Intel Xeon).", "Our DFT code, r²SCAN single point, 2 runs (12 atoms): 17 s (3×3×3 k-mesh, spin-polarised) and 17 s (18 k-points) on 4 vCPUs (Intel Xeon).", "Our DFT code, r²SCAN relaxation, 2 runs (12 atoms): 12 s (3×3×3 k-mesh, 5 steps) and 12 s (100 k-points, 2 steps) on 16 vCPUs (Intel Xeon).", "Our DFT code, r²SCAN single point with band energies, 2 runs (12 atoms, 3×3×3 k-mesh): 13 s (bands at 49 k-points) and 24 s (bands at 75 k-points) on 16 vCPUs (Intel Xeon).", "Our DFT code, r²SCAN+SOC single point with band energies (12 atoms, 18 k-points, bands at 9 k-points): 16 s on 16 vCPUs (Intel Xeon).", "Together these used 24 vCPU-minutes."]}}